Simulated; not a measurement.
{"formula": "CrGe", "space_group": "P2_13", "property": "magnetic ordering temperature, exchange couplings and magnons", "method": {"name": "r²SCAN linear response, with a classical Monte Carlo", "program": "The DFT code and UppASD 6.0.2"}, "notes": ["The spins are turned slightly, with all the electrons free to relax, and the energy is mapped on E = −Σ J e·e over pairs of unit vectors, so a positive J favours parallel spins.", "The model leaves out anisotropy, which can hold a collinear order against a small gain.", "The Curie–Weiss temperature is much rougher than an ordering temperature, and can have the wrong sign where couplings compete.", "A coupling's neighbours are the number of such pairs that an atom of its first site has, on average.", "The remaining notes are on the crystal's structure and ground state.", "r²SCAN puts the magnetic metals Cr, Fe and Co too low in energy beside many of their compounds, so one that has been made can seem unstable, most of all where that element is among its competing phases.", "A non-collinear magnetic order, of which none was calculated, may be lower.", "r²SCAN can give a metal moments that are too large, or that the real one lacks, and can choose the wrong order.", "r²SCAN's large moments on Cr made several metals' volumes over 5% too large in our tests."], "caution": "Some of these results are doubtful; see the notes after them.", "structure": {"cell": {"a": 4.895}, "sites": [["Cr", "4a", 0.1128, 0.1128, 0.1128], ["Ge", "4a", 0.404, 0.404, 0.404]], "relaxed_in": "r²SCAN", "starting_structure": "a calculated one from the Materials Project"}, "values": {"neel_temperature_K": null, "mean_field_temperature_K": null, "curie_weiss_temperature_K": -1030, "model_keeps_the_order": false, "magnon_bandwidth_meV": null, "mean_spins_with_what_they_induce_μB": {"Cr": 2.66}, "chief_couplings": [{"pair": "Cr–Cr", "distance_Å": 3.0, "neighbours": 4, "spins": "opposed", "J_meV": -29.2}, {"pair": "Cr–Cr", "distance_Å": 3.0, "neighbours": 2, "spins": "parallel", "J_meV": -3.3}, {"pair": "Cr–Cr", "distance_Å": 4.45, "neighbours": 2, "spins": "opposed", "J_meV": -17.1}, {"pair": "Cr–Cr", "distance_Å": 4.45, "neighbours": 4, "spins": "half opposed", "J_meV": 3.0}, {"pair": "Cr–Cr", "distance_Å": 4.71, "neighbours": 2, "spins": "parallel", "J_meV": 5.1}, {"pair": "Cr–Cr", "distance_Å": 4.71, "neighbours": 2, "spins": "opposed", "J_meV": 3.0}, {"pair": "Cr–Cr", "distance_Å": 4.71, "neighbours": 2, "spins": "opposed", "J_meV": -1.7}, {"pair": "Cr–Cr", "distance_Å": 4.9, "neighbours": 2, "spins": "parallel", "J_meV": -17.1}, {"pair": "Cr–Cr", "distance_Å": 4.9, "neighbours": 4, "spins": "parallel", "J_meV": -9.9}, {"pair": "Cr–Cr", "distance_Å": 5.74, "neighbours": 2, "spins": "opposed", "J_meV": 5.8}, {"pair": "Cr–Cr", "distance_Å": 5.74, "neighbours": 2, "spins": "parallel", "J_meV": -3.8}, {"pair": "Cr–Cr", "distance_Å": 5.74, "neighbours": 2, "spins": "opposed", "J_meV": 2.7}, {"pair": "Cr–Cr", "distance_Å": 6.62, "neighbours": 2, "spins": "opposed", "J_meV": -7.7}, {"pair": "Cr–Cr", "distance_Å": 6.62, "neighbours": 4, "spins": "half opposed", "J_meV": -1.5}, {"pair": "Cr–Cr", "distance_Å": 6.79, "neighbours": 2, "spins": "opposed", "J_meV": -7.6}, {"pair": "Cr–Cr", "distance_Å": 6.79, "neighbours": 4, "spins": "half opposed", "J_meV": -2.8}]}, "measured": ["Measurements find no magnetic order, down to 1.8 K, by magnetic susceptibility, on a single crystal (Klotz et al., Physical Review B, 2019)."], "ground_state": {"method": "r²SCAN", "program": "dft", "energy_above_hull_meV_per_atom": 69, "magnetic_order": "antiferromagnetic"}, "notes_on_the_results": {"notes": ["In this calculation it is a metal.", "All of one atom's couplings add up to: Cr +72.4 meV. In such a sum each counts as positive where it favours this order. The model fades them out between 12 and 24 Å, and each sum is of the faded ones, though the chief couplings are given whole. Pairs that the crystal's symmetry relates have different couplings in this order, which no Heisenberg model on a rigid lattice would give. One cause may be that the order strains the cell, so that the pairs' lengths differ from those listed by up to 0.06 Å. The couplings are therefore averaged, and then add up to: Cr −8.35 meV. In the model, parallel spins lie 129 meV per spin above this order, with the structure held.", "Cooled in UppASD, the model ends in a spiral or canted state, 47 meV per spin below this order. In that state the Cr–Cr pairs at 3.00 Å that are opposed in this order have a mean cosine of −0.07, and the Cr–Cr pairs at 4.90 Å that are parallel in this order have a mean cosine of −0.94. That is for the averaged couplings. With those that were calculated, a small turn lowers this order's energy markedly, so a canted state or another order may lie lower.", "In a classical Monte Carlo (UppASD) the cooled state orders at 150 K, against 327 K in mean field. Since that state isn't the collinear order that was calculated, neither of its temperatures is given as a value. Couplings from small turns may not hold so far from the calculated order, so they suggest only that turning some spins would lower it.", "The response is on a k-mesh of 686 points, with a smearing of 0.1 eV.", "A metal's distant couplings converge slowly. In our test on 142 metals of up to 16 atoms, by the force theorem, a k-mesh 1.5 times as fine, with the couplings faded out by 36 Å, changed the mean-field temperature by a median 1%. It changed those stiffnesses and magnon speeds that we would give as values by a median 3%, and one in ten by over 14%, and it reversed the order's stability against small turns in 9 of the metals.", "The remaining notes are on the crystal's structure and ground state.", "In its magnetic order, a distortion strains the crystal by up to 0.4% and shifts atoms by up to 0.07 Å, which is averaged out in the structure that is given."]}, "run_times": {"this_property": ["r²SCAN single point (8 atoms, 128 k-points, spin-polarised, light settings): 53 s on 4 vCPUs (Intel Xeon).", "r²SCAN single point with exchange couplings (8 atoms, 686 k-points, spin-polarised): 59 min on 16 vCPUs (Intel Xeon).", "UppASD, classical Heisenberg Monte Carlo temperature scan with the model's ground state (4 spins and 3,940 couplings per cell, supercells of some thousands of spins): 6.5 min on 4 vCPUs (AMD EPYC).", "Together these used 16 vCPU-hours."]}}